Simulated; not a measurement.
{"formula": "DyMoB4", "space_group": "Pbam", "property": "surface energy and band edges", "of": {"face": "(2 1 1)", "termination": "DyMoB4, with DyMoB4 at 0.81 Å beneath it as cut"}, "method": {"name": "r²SCAN on a slab", "program": "our DFT code", "known_error": "In our r²SCAN tests on ten faces, ionisation energies were 0.8 eV too low on average and up to 1.7 (MgO and ZnO), and seven faces' affinities 0.4 eV off on average and up to 1.2; the surface energy is untested."}, "notes": ["The band edges given are the crystal's own.", "Broken B–B bonds may be left dangling, and a face that rebonds can have a far lower energy and other band edges.", "The surface stress is rough: in our test on one face of a metal, it went from 0.8 to 1.9 N/m with the mesh and the thickness.", "The cut breaks 25.1 Dy–B (2.67 to 2.82 Å), 17.9 Mo–B (2.36 to 2.40 Å), 9.0 Dy–Mo (3.08 to 3.11 Å), 7.2 B–B (1.76 to 1.87 Å) and 0.9 Mo–Mo (2.47 Å) bonds per nm², besides 3.6 Dy–Dy (3.62 Å) contacts, for the two new faces together.", "The band edges leave out the 4f levels of Dy, which may really lie in the gap and set the ionisation energy or the affinity.", "The slab is bare and stoichiometric. A learned potential (PET-OMat) chose its cut and starting positions, from which r²SCAN relaxed it, with its middle held. A reconstruction may have been missed.", "The remaining notes are on the crystal's structure and ground state.", "Dy is calculated as trivalent, with its 4f electrons held in the core, so their moment and levels are left out. Its PAW file is pslibrary's, regenerated with an added f projector that was set by agreement with VASP.", "In an intermetallic compound, boride, carbide or silicide of a transition metal, the gap in r²SCAN can be too wide as well as too narrow."], "caution": "Some of these results are doubtful; see the notes after them.", "values": {"surface_energy_J_per_m2": 2.52, "ionisation_energy_eV": 4.2, "electron_affinity_eV": 3.9, "work_function_eV": 4.04, "gap_at_face_eV": 0.0, "tensile_surface_stress_averaged_over_directions_N_per_m": 2.1, "outer_atoms_move_out_from_slab_middle_A": {"Dy": 0.0, "B": {"least": -0.31, "greatest": -0.01}, "Mo": {"least": -0.19, "greatest": -0.03}}}, "structure": {"cell": {"a": 6.015, "b": 11.622, "c": 3.62}, "sites": [["Dy", "4g", 0.1272, 0.1495, 0], ["Mo", "4g", 0.1287, 0.4169, 0], ["B", "4h", 0.0241, 0.6934, 0.5], ["B", "4h", 0.1139, 0.5474, 0.5], ["B", "4h", 0.1337, 0.9681, 0.5], ["B", "4h", 0.2139, 0.814, 0.5]], "relaxed_in": "r²SCAN", "starting_structure": "a calculated one from the Materials Project", "slab": {"atoms": 192, "thickness_A": 18.2, "surface_cell": {"a": 9.41, "b": 12.17, "gamma": 76.8}}}, "ground_state": {"method": "r²SCAN", "program": "our DFT code", "energy_above_hull_meV_per_atom": 0, "magnetic_order_without_4f_moments": "none"}, "notes_on_the_results": {"notes": ["The face has states of its own at the Fermi level. Moments or a larger reconstruction could open a gap and lower the energy.", "A calculation of the band edges in HSE06 failed."]}, "run_times": {"this_property": ["The learned potential PET-OMat, first guess at the structure, which DFT may not use (24 atoms): 9 s on 4 vCPUs (AMD EPYC).", "The learned potential PET-OMat, screening and relaxations of candidate slabs, 3 runs (at most 128 atoms): from 58 s (1 face) to 3.2 min (14 faces) on 16 vCPUs, summing to 5.2 min.", "Our DFT code, r²SCAN relaxation in a fixed cell, 9 runs (cell with vacuum): from 20 s (24 atoms, 60 k-points, 4 steps) to 4.1 min (192 atoms, 12 k-points, 7 steps) on 16 vCPUs (AMD EPYC), summing to 12 min.", "Our DFT code, r²SCAN single point, 11 runs: from 20 s (48 atoms, 12 k-points, cell with vacuum) to 6.0 min (192 atoms, 30 k-points, cell with vacuum) on 16 vCPUs (AMD EPYC), summing to 16 min.", "Our DFT code, r²SCAN single point (24 atoms, 24 k-points, cell with vacuum): 31 s on 4 vCPUs (AMD EPYC).", "Our DFT code, HSE06 single point with band energies, 3 runs (24 atoms, 64 k-points): from 4.2 min (bands at 6 k-points) to 7.2 min (bands at 8 k-points) on 16 vCPUs (AMD EPYC), summing to 17 min.", "Our DFT code, r²SCAN single point with band energies, 2 runs (24 atoms, bands at 1 k-point): 16 s (72 k-points) and 17 s (64 k-points) on 4 vCPUs (AMD EPYC).", "Our DFT code, HSE06 single point, unfinished (120 atoms, 6 k-points, cell with vacuum): 5.0 h on 32 vCPUs (AMD EPYC).", "Our DFT code, HSE06 single point, 2 runs (cell with vacuum): 5.3 min (24 atoms, 24 k-points) and 27 min (48 atoms, 12 k-points) on 16 vCPUs (AMD EPYC).", "Together these used 182 vCPU-hours.", "These runs were for 3 cuts of its faces together."]}}